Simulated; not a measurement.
{"series": "Rh(CH2CHCH2)(CO)2* + H* → Rh(CO)2* + CH3CHCH2*, on the clean faces of conductors", "what_changes": "the face", "about": "These values are gathered from the members' own records, and the series may have further members that aren't given here. A pair of members is compared in the methods that have both. The methods disagree on it if two put it in opposite orders, each by more than any stated margin, and it's otherwise too close to tell if one is within that margin. Signs are counted likewise. A percentage is null where the mean size is within the margin. Agreement between methods doesn't show that they're right.", "quantities": [{"quantity": "the reaction's energy, in eV", "methods_and_checks": ["Plane-wave PAW DFT. rev-vdW-DF2 made the structures and vibrations, from starts that learned potentials proposed, and r²SCAN+rVV10, optB88-vdW and RPBE are single points on those structures. optB88-vdW is close kin to rev-vdW-DF2, so their agreement shows little, and RPBE has no dispersion, so it binds large fragments too weakly. A star marks what is adsorbed. Each fragment is alone in its cell on a clean face, where a film that grows is crowded and rough. Energies are electronic, with no zero-point energy unless they say so. Against 9 binding energies of H, O and small molecules on Ru, Rh and Ir, derived from measurements, the mean absolute error was 0.33 eV (29% of the mean size) in rev-vdW-DF2, 0.49 (43%) in r²SCAN+rVV10, 0.33 (29%) in optB88-vdW and 0.29 (25%) in RPBE. In rev-vdW-DF2, all of them were too strong. RPBE's error is mostly that of NH₃ and two alkanes, which it binds too weakly or not at all. In rev-vdW-DF2, 7 differences between them of over 0.2 eV (0.61 on average) were 25% off, and 100% had the right sign. So rev-vdW-DF2 missed our pass mark (0.2 eV and 25%, with differences under 50% off and 85% right in sign). Trends between faces are barely tested. No measured case had a halogen, a precursor or a large ligand, or was on Mo or a compound. In all 26 whole reactions that were checked against tabulated enthalpies (of metal halides, carbonyls and RuO₄), all four methods put the way from the gaseous precursor to the film too far uphill, by a mean 1.6 to 1.9 eV a molecule (47% to 57% of the mean size). Their spread doesn't show this error, and how it's shared among the steps is unknown."], "members": [{"member": "MnP-type RhSi(011)", "rev-vdW-DF2": -0.45, "r²SCAN+rVV10": -0.39, "optB88-vdW": -0.56, "RPBE": -0.88}, {"member": "Rh(100)", "rev-vdW-DF2": 0.05, "r²SCAN+rVV10": 0.16, "optB88-vdW": -0.1, "RPBE": -0.25}, {"member": "Rh(111)", "note": "Rh(CO)2* has a ligand that touches its Rh only by another atom than the usual C, which is 2.59 Å away.", "rev-vdW-DF2": 0.21, "r²SCAN+rVV10": 0.16, "optB88-vdW": 0.22, "RPBE": 0.41}, {"member": "Rh(211)", "rev-vdW-DF2": 0.05, "r²SCAN+rVV10": 0.12, "optB88-vdW": 0.02, "RPBE": -0.22}, {"member": "RhAl(110)", "rev-vdW-DF2": -0.18, "r²SCAN+rVV10": -0.12, "optB88-vdW": -0.23, "RPBE": -0.22}], "agreement": {"margin": 0.05, "all methods but RPBE": {"on_each_member's_sign": {"agree": 3, "disagree": 1, "too_close_to_tell": 1}, "on_each_pair's_order": {"agree": 7, "disagree": 0, "too_close_to_tell": 3}}, "all methods": {"on_each_member's_sign": {"agree": 3, "disagree": 2}, "on_each_pair's_order": {"agree": 5, "disagree": 0, "too_close_to_tell": 5}}, "r²SCAN+rVV10 against rev-vdW-DF2": {"on_each_member's_sign": {"agree": 3, "disagree": 0, "too_close_to_tell": 2}, "on_each_pair's_order": {"agree": 7, "disagree": 0, "too_close_to_tell": 3}, "mean_difference": 0.05, "mean_absolute_difference_as_percent_of_the_mean_size": 37.2, "mean_absolute_difference_in_changes_between_members_as_percent_of_their_mean_size": 21.3}, "optB88-vdW against rev-vdW-DF2": {"on_each_member's_sign": {"agree": 3, "disagree": 0, "too_close_to_tell": 2}, "on_each_pair's_order": {"agree": 9, "disagree": 0, "too_close_to_tell": 1}, "mean_difference": -0.066, "mean_absolute_difference_as_percent_of_the_mean_size": 37.2, "mean_absolute_difference_in_changes_between_members_as_percent_of_their_mean_size": 25.8}, "RPBE against rev-vdW-DF2": {"on_each_member's_sign": {"agree": 3, "disagree": 0, "too_close_to_tell": 2}, "on_each_pair's_order": {"agree": 7, "disagree": 0, "too_close_to_tell": 3}, "mean_difference": -0.168, "mean_absolute_difference_as_percent_of_the_mean_size": 131.9, "mean_absolute_difference_in_changes_between_members_as_percent_of_their_mean_size": 98.1}}}, {"quantity": "the barrier, as the rise from the reactants to the highest of them, the top and the products, in eV", "methods_and_checks": ["Plane-wave PAW DFT. rev-vdW-DF2 made the structures and vibrations, from starts that learned potentials proposed, and r²SCAN+rVV10, optB88-vdW and RPBE are single points on those structures. optB88-vdW is close kin to rev-vdW-DF2, so their agreement shows little, and RPBE has no dispersion, so it binds large fragments too weakly. A star marks what is adsorbed. Each fragment is alone in its cell on a clean face, where a film that grows is crowded and rough. Energies are electronic, with no zero-point energy unless they say so. Against 15 barriers of small molecules on Ru, Rh, Ir and NiAl, derived from measurements (three are those of functionals that match molecular beams, one of them RPBE), the mean absolute error was 0.41 eV (46% of the mean size) in rev-vdW-DF2, 0.50 (55%) in r²SCAN+rVV10, 0.35 (39%) in optB88-vdW and 0.16 (18%) in RPBE. On average rev-vdW-DF2 put the 7 from the gas 0.56 eV (77%) too low, the 5 splittings on the surface 0.29 eV (31%) too low and the 3 recombinations 0.28 eV (22%) too high. In rev-vdW-DF2, 29 differences between them of over 0.2 eV (0.87 on average) were 58% off, and 86% had the right sign. So rev-vdW-DF2 missed our pass mark (0.2 eV and 25%, with differences under 50% off and 85% right in sign). RPBE met it. Trends between faces are barely tested. No measured case had a halogen, a precursor or a large ligand, or was on Mo or a silicide. In all 26 whole reactions that were checked against tabulated enthalpies (of metal halides, carbonyls and RuO₄), all four methods put the way from the gaseous precursor to the film too far uphill, by a mean 1.6 to 1.9 eV a molecule (47% to 57% of the mean size). Their spread doesn't show this error, and how it's shared among the steps is unknown."], "members": [{"member": "MnP-type RhSi(011)", "note": "On the lowest proposed path DFT couldn't converge this step's saddle, so the barrier is only an estimate, which may be too high or too low.", "r²SCAN+rVV10": 0.45, "optB88-vdW": 0.32, "RPBE": 0.28}, {"member": "Rh(100)", "r²SCAN+rVV10": 0.91, "optB88-vdW": 0.75, "RPBE": 0.69}, {"member": "Rh(111)", "note": "Rh(CO)2* has a ligand that touches its Rh only by another atom than the usual C, which is 2.59 Å away.", "rev-vdW-DF2": 1.15, "r²SCAN+rVV10": 1.14, "optB88-vdW": 1.23, "RPBE": 1.52}, {"member": "Rh(211)", "rev-vdW-DF2": 0.97, "r²SCAN+rVV10": 1.04, "optB88-vdW": 0.98, "RPBE": 0.9}, {"member": "RhAl(110)", "rev-vdW-DF2": 0.76, "r²SCAN+rVV10": 0.84, "optB88-vdW": 0.78, "RPBE": 0.97}]}]}